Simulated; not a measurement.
{"formula": "La2ScIn2", "space_group": "P4/mbm", "property": "magnetic ground state among collinear orders", "method": {"name": "r²SCAN", "program": "dft", "known_error": "On metals with no moment on V to Ni or in an f shell in our tests, it told rightly whether a magnet has a net moment or is an antiferromagnet in 4 of 7, gave moments to 7 of 18 that have no magnetic order, and made weak magnets' moments several times too large. Its competing phases and elements may have used any of our builds. Put on one zero, their energies agreed within 0.13 meV per atom in nine of ten, but about one magnetic run in fifty ended in another state."}, "notes": ["The moments are spins alone, and a site's is that within a sphere whose radius is about 0.4 of its atom's shortest bond.", "r²SCAN can give a metal moments that are too large, or that the real one lacks, and can choose the wrong order."], "caution": "Some of these results are doubtful; see the notes after them.", "structure": {"cell": {"a": 8.066, "c": 4.802}, "sites": [["La", "4g", 0.1672, 0.6672, 0], ["Sc", "2b", 0, 0, 0.5], ["In", "4h", 0.3672, 0.8672, 0.5]], "relaxed_in": "r²SCAN", "starting_structure": "a calculated one from the Alexandria database"}, "values": {"magnetic_order": "antiferromagnetic", "kind_of_order_is_decided_in_this_method": false, "net_moment_μB_per_formula_unit": 0.0, "site_moments_μB": {"La": [0.04, -0.04, 0.0], "Sc": [0.18, -0.18]}, "list_of_orders": [{"order": "the ground state's order (spins opposed in half of the Sc–Sc pairs at 5.70 Å)", "energy_meV_per_magnetic_atom": -2.0}, {"order": "parallel spins", "energy_meV_per_magnetic_atom": 0}, {"order": "spins opposed in all of the Sc–Sc pairs at 5.70 Å", "energy_meV_per_magnetic_atom": 13.8}, {"order": "no moments", "energy_meV_per_magnetic_atom": 37}]}, "ground_state": {"method": "r²SCAN", "program": "dft", "energy_above_hull_meV_per_atom": 56}, "notes_on_the_results": {"notes": ["By their coarse meshes of k-points, the list's energies can be several meV off.", "The magnetic order is undecided, since the lowest states are too close to rank with confidence. One of them has a net moment of 0.9 μB per formula unit, and the values are for another. Spins are parallel out to 4.80 Å, and opposed in half of the Sc–Sc pairs at 5.70 Å and in half at 7.46 Å. The spins form alternating (110) layers, 5.7 Å apart.", "This is the lowest state found from eight collinear starts. The list's distances and energies, per Sc, are from rougher runs with fewer k-points, on the structure relaxed from parallel spins. With the full k-points, and relaxed only where that promised a gain, this state lies 3.2 meV per Sc below parallel spins. Relaxing this order promised next to no gain, so its structure is the one to which the parallel start relaxed."]}}